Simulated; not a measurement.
{"formula": "CrZn5", "space_group": "Cmmm", "property": "magnetocrystalline anisotropy and orbital moments", "method": {"name": "r²SCAN with spin–orbit coupling, in the projected form, by second variation, summed by tetrahedra", "program": "dft", "known_error": "On 20 ferromagnetic metals in our tests, given their measured structures and orders, it had the measured easy direction for 16 and the anisotropy constant within a factor of two for 10, but another order can reverse its sign. r²SCAN has no unique form for spins that can tilt. On 60 random magnets with small cells, in the DFT code but with smearing, older PAW data and coarser k-meshes, the spin–orbit part in its multicollinear form, which we trust less, differed from the projected form's by a median of 21%, and had the other sign for 6. In the projected form, second variation came within 10% of self-consistent runs for 56 of the 58 of those that had both."}, "notes": ["In the calculated order, spins are opposed in all of the Cr–Cr pairs at 3.79 Å and in none at 3.91 Å. The real crystal's pattern can be another.", "The anisotropy is for 0 K, and includes the dipolar energy. We haven't tested the orbital moments against measurements.", "The remaining notes are on the crystal's structure and ground state.", "r²SCAN puts the magnetic metals Cr, Fe and Co too low in energy beside many of their compounds, so one that has been made can seem unstable, most of all where that element is among its competing phases.", "A non-collinear magnetic order, of which none was calculated, may be lower.", "r²SCAN can give a metal moments that are too large, or that the real one lacks, and can choose the wrong order."], "caution": "The crystal's structure or ground state is in some doubt; see the notes after the results.", "structure": {"cell": {"a": 3.792, "b": 11.47, "c": 3.911}, "sites": [["Cr", "2a", 0, 0, 0], ["Zn", "2c", 0.5, 0, 0.5], ["Zn", "4i", 0, 0.3291, 0], ["Zn", "4j", 0, 0.1638, 0.5]], "relaxed_in": "r²SCAN", "starting_structure": "a calculated one from the Alexandria database"}, "values": {"anisotropy_constant_MJ_per_m3": 0.011, "anisotropy_energy_meV_per_magnetic_atom": 0.0057, "easy_axis": "c", "hard_axis": "[1 0.02 0]", "direction_is_clear_of_the_k_point_error": true, "orbital_moments_μB": {"spins along c": {"Cr": -0.02}, "spins along [−0.17 1 0]": {"Cr": -0.02}}}, "ground_state": {"method": "r²SCAN", "program": "dft", "energy_above_hull_meV_per_atom": 53, "magnetic_order": "antiferromagnetic"}, "notes_on_the_results": {"notes": ["Spin–orbit coupling is added to the collinear state by second variation. In r²SCAN the spin moments within atomic spheres are Cr ±3.37 μB.", "The easiest direction is c. Spins along [−0.17 1 0] cost 0.0057 meV per magnetic atom more, and along [1 0.02 0], the hardest, 0.0892. The barrier between the first two is K = 0.0108 MJ/m³, to within about 0.0044 from the k-points and how they are summed. The order has less symmetry than the crystal, and this is for the domain whose spins are reversed by the shortest step along [1 −1 0] and kept by that along [110].", "In meV per magnetic atom, the energy along [−0.17 1 0] less that along c is made of −0.0142 from spin–orbit coupling in second variation with smearing, −0.0002 from removing the smearing and +0.0201 from the dipolar fields between the atoms (without a sample's shape). Half the change in each element's spin–orbit energy is Cr −0.0022, Zn −0.0121. That splits what two elements cause together equally between them, and would add up to the first part if second order were exact.", "Orbital moments are means over a site's atoms, projected on orthogonalised (Löwdin) atomic orbitals, in second variation, and positive where parallel to the atom's spin.", "The dipolar part is summed over the spin density of the run without spin–orbit coupling. It leaves out each atom's field on itself, taking an atom to be all the points that lie nearest to it. With touching spheres as the atoms, it would be +0.0189 meV per magnetic atom, in place of +0.0201.", "In its projected form, r²SCAN sees the spin density only along the direction that is being tested, so a tilt of the spins away from that direction has no exchange field.", "The finest k-mesh has 2,016 points. The directions' energies are summed on it by tetrahedra, which have no smearing but converge more slowly with the k-mesh. The density, the spin and orbital moments and the elements' shares have a Gaussian smearing of 0.1 eV. The PAW data and the cutoff, of 528 eV, are the defaults of the DFT code.", "The remaining notes are on the crystal's structure and ground state.", "In its magnetic order, a distortion strains the crystal by up to 0.9% and shifts atoms by up to 0.01 Å, which is averaged out in the structure that is given."]}, "run_times": {"this_property": ["r²SCAN single point (12 atoms, 252 k-points, spin-polarised): 11 s on 8 vCPUs (Intel Xeon).", "NumPy and SciPy, dipolar sum over the spin density: 3 s on 8 vCPUs (Intel Xeon).", "r²SCAN single point with force-theorem magnetic anisotropy, continued from the converged state (12 atoms, 252 k-points, 2,016-point k-mesh for the non-self-consistent bands, spin-polarised): 3.9 min on 8 vCPUs (Intel Xeon).", "Together these used 33 vCPU-minutes."]}}